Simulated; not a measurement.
{"formula": "K2Ag2GeS4", "space_group": "Fddd", "property": "orbital make-up of the electronic states", "method": {"name": "r²SCAN, with Löwdin's projections of the states", "program": "our DFT code", "known_error": "In our tests on 61 crystals, our DFT code and VASP agreed within 0.05 eV on a centre and 1 point on a share nine times in ten, but another choice of orbitals often changes a share by 10 to 60% of itself, and typically moves a centre by 0.1 eV, or by 0.3 for an early metal's d and 0.7 for a metal's p."}, "notes": ["Our DFT code projects the states on free atoms' orbitals, made orthogonal by Löwdin's method, and our own script averages over energy, so counts and shares are approximate.", "A shell's centre is the mean energy of the middle 80% of its filled states, over all its element's atoms, and its marks are the means around their 10% and 90% points. Its count includes its share of the bonds, so a formally empty shell has one too.", "Energies are from the valence-band top, and states are counted down to −12 eV, or −17 for K 3p, Ge 4s, Ge 4p and S 3p. A shell may have gaps between its marks, so its centre is a mean and needn't be a level. Weight in a distant band can pull a mark far out, and the centre too.", "The shares of the highest filled and the lowest empty state are means over any states that are degenerate with them. Those within 0.3 eV can differ, since a flatter band nearby can outweigh that state.", "The rest of the states lies in shells that aren't named, such as most elements' outer s, or in no orbital, as between the atoms. At the lowest empty state it is so large that the named shells are a poor description. Most metals' empty p shells aren't projected on, so their neighbours' counts and shares take in part of that weight.", "The remaining notes are on the crystal's structure and ground state.", "The crystal's relaxation began in space group C2/c with 18 atoms in the primitive cell, and ended within 0.03 Å of the higher symmetry of space group Fddd.", "r²SCAN puts Cu's and Ag's filled d levels too high, so such a compound's gap is typically 0.6 to 1.1 eV too narrow, and can close."], "structure": {"origin_choice": 2, "cell": {"a": 6.378, "b": 13.378, "c": 21.075}, "sites": [["K", "16g", 0.125, 0.125, 0.3123], ["Ag", "16g", 0.125, 0.125, 0.5516], ["Ge", "8a", 0.125, 0.125, 0.125], ["S", "32h", 0.0668, 0.273, 0.4357]], "relaxed_in": "r²SCAN", "starting_structure": "a measured one from the Crystallography Open Database"}, "values": {"filled_shells": {"K 3p": {"electrons_per_atom": 6.0, "centre_eV": -13.41, "lower_mark_eV": -13.5, "upper_mark_eV": -13.1}, "Ag 4d": {"electrons_per_atom": 9.8, "centre_eV": -3.21, "lower_mark_eV": -4.3, "upper_mark_eV": -1.7}, "Ge 4s": {"electrons_per_atom": 1.2, "centre_eV": -9.91, "lower_mark_eV": -14.1, "upper_mark_eV": -6.1}, "Ge 4p": {"electrons_per_atom": 2.2, "centre_eV": null, "lower_mark_eV": null, "upper_mark_eV": -2.2}, "S 3p": {"electrons_per_atom": 4.9, "centre_eV": -2.29, "lower_mark_eV": -5.0, "upper_mark_eV": -0.7}}, "shares_within_0.3_eV_of_the_valence_band_top_percent": {"S 3p": 62, "Ag 4d": 27, "Ge 4p": 1, "the rest": 10}, "shares_within_0.3_eV_of_the_conduction_band_bottom_percent": {"S 3p": 36, "Ge 4s": 21, "Ag 4d": 4, "Ge 4p": 1, "the rest": 38}, "shares_of_the_highest_filled_state_percent": {"S 3p": 60, "Ag 4d": 30, "the rest": 10}, "shares_of_the_lowest_empty_state_percent": {"S 3p": 31, "Ge 4s": 20, "Ag 4d": 4, "the rest": 44}}, "ground_state": {"method": "r²SCAN", "program": "our DFT code", "energy_above_hull_meV_per_atom": 0, "magnetic_order": "none"}, "notes_on_the_results": {"notes": ["Part of Ge 4p lies far down, among the s bands, which pull its lower mark down to −12.4 eV, and can pull its centre too, which comes out at −6.30 eV, so neither is given as a value.", "The highest energy at which K 3p holds most of the states is −13.11 eV, and the next band begins 0.55 eV above that."]}, "run_times": {"this_property": ["Our DFT code, r²SCAN single point with density of states (18 atoms, 5×5×5 k-mesh, 10×10×10 k-mesh for the density of states): 75 s on 16 vCPUs (AMD EPYC)."]}}